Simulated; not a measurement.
{"formula": "Sc3Mg2Co", "space_group": "Cmmm", "property": "electric field gradients and quadrupole couplings", "method": {"name": "r²SCAN", "program": "dft", "known_error": "In our tests on 74 crystals, none a known magnet or with a U, 83 quadrupole couplings lay typically 10% from the measured ones, but small ones can be far off, and in four salts with nearly degenerate d orbitals Fe's Mössbauer splittings were mostly 1.6 to 3 times too large."}, "notes": ["The gradients are for atoms at rest. Vzz is the tensor's principal value of largest size. A coupling is the size of eQVzz/h, for the isotope's tabulated quadrupole moment Q (Stone, IAEA, INDC(NDS)-0833, 2021). A site's number counts its element's sites in the structure's order.", "The gradients are those of the magnetic state, whose order, uneven filling of the orbitals or slight distortion can give a site a gradient or an asymmetry that the structure's symmetry forbids. Where it makes a site's atoms differ, the largest is given. An NQR line leaves out the hyperfine field of that order, which would split it.", "The remaining notes are on the crystal's structure and ground state.", "r²SCAN puts the magnetic metals Cr, Fe and Co too low in energy beside many of their compounds, so one that has been made can seem unstable, most of all where that element is among its competing phases."], "caution": "Some of these results are doubtful; see the notes after them.", "values": {"sites": {"Sc1": {"Vzz_1e21_V_per_m2": -4.7, "asymmetry": 0.97, "isotope": "45Sc", "quadrupole_coupling_size_MHz": 25.0, "highest_NQR_line_MHz": 4.82}, "Sc2": {"Vzz_1e21_V_per_m2": -2.57, "asymmetry": 0.76, "Vzz_axis": "along c", "isotope": "45Sc", "quadrupole_coupling_size_MHz": 13.7, "highest_NQR_line_MHz": 2.75}, "Mg": {"Vzz_1e21_V_per_m2": 0.78, "asymmetry": 0.45, "isotope": "25Mg", "quadrupole_coupling_size_MHz": 3.76, "highest_NQR_line_MHz": 1.09}, "Co": {"Vzz_1e21_V_per_m2": -1.93, "asymmetry": 0.56, "isotope": "59Co", "quadrupole_coupling_size_MHz": 19.6, "highest_NQR_line_MHz": 4.05}}}, "structure": {"cell": {"a": 4.992, "b": 15.946, "c": 3.302}, "sites": [["Sc", "2a", 0, 0, 0], ["Sc", "4j", 0, 0.3815, 0.5], ["Mg", "4i", 0, 0.1983, 0], ["Co", "2b", 0.5, 0, 0]], "relaxed_in": "r²SCAN", "starting_structure": "a calculated one from the Alexandria database"}, "ground_state": {"method": "r²SCAN", "program": "dft", "energy_above_hull_meV_per_atom": 147, "magnetic_order": "antiferromagnetic", "kind_of_order_is_decided_in_this_method": false}, "notes_on_the_results": {"notes": ["At Mg and Co, a coarser mesh of k-points may change the gradient by up to a quarter, or by 0.04 × 10²¹ V/m² where it is small.", "Where the asymmetry is near 1, Vzz's sign and axis say little.", "The remaining notes are on the crystal's structure and ground state.", "The magnetic order is undecided, since the lowest states are too close to rank with confidence. DFT often gives a metal weak moments that the real one lacks, so this one's may not be real."]}, "run_times": {"this_property": ["r²SCAN single point with electric field gradients, 2 runs (12 atoms, spin-polarised): 59 s (320 k-points) and 71 s (702 k-points) on 16 vCPUs (Intel Xeon)."]}}